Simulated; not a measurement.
{"formula": "LiGeTaO5", "space_group": "C2/c", "property": "surface energy and band edges", "of": {"face": "(0 0 1)", "termination": "half a plane of LiGeO, with O at 0.64 Å beneath it as cut"}, "method": {"name": "r²SCAN on a slab, with HSE06 for the band edges that are marked so", "program": "dft", "known_error": "In our tests on ten faces, ionisation energies were on average 0.4 eV off in HSE06 and 0.8 in r²SCAN, and up to 1.1 and 1.7 too low (MgO), and seven faces' affinities 0.3 and 0.4 eV off on average, and up to 0.9 and 1.2; the surface energy is untested."}, "notes": ["The band edges are the crystal's own, and leave out the face's states in the gap.", "The cut leaves half of one plane on each side, and a face that ends in a whole plane can have very different values.", "The cut breaks 9.7 Li–O (1.95 to 2.38 Å), 6.5 Ge–O (1.75 Å) and 3.2 Ta–O (1.95 Å) bonds per nm², for the two new faces together.", "The slab is bare and stoichiometric. A learned potential (PET-OMat) chose its cut and starting positions, from which r²SCAN relaxed it, with its middle held. A reconstruction may have been missed.", "The values leave out spin–orbit coupling.", "The remaining notes are on the crystal's structure and ground state.", "In a wide-gap oxide of Ti, V, Nb, Ta, Mo or W, the gap in r²SCAN is typically 0 to 15% below the measured edge of absorption, by our tests."], "caution": "Some of these results are doubtful; see the notes after them.", "structure": {"cell": {"a": 7.599, "b": 8.104, "c": 7.492, "beta": 119.58}, "sites": [["Li", "4e", 0, 0.3078, 0.25], ["Ge", "4e", 0, 0.6388, 0.25], ["Ta", "4a", 0, 0, 0], ["O", "4e", 0, 0.0675, 0.25], ["O", "8f", -0.0013, 0.2381, 0.558], ["O", "8f", 0.1985, 0.4962, 0.3489]], "relaxed_in": "r²SCAN", "starting_structure": "a measured one from the Crystallography Open Database", "slab": {"atoms": 96, "thickness_A": 19.5, "surface_cell": {"a": 7.6, "b": 8.1, "gamma": 90.0}}}, "values": {"surface_energy_J_per_m2": 1.12, "ionisation_energy_eV": 7.75, "electron_affinity_eV": 3.37, "ionisation_energy_hse06_eV": 8.57, "electron_affinity_hse06_eV": 3.08, "gap_at_face_eV": 3.97, "filled_surface_states_above_valence_top_eV": 0.41, "tensile_surface_stress_averaged_over_directions_N_per_m": 0.3, "outer_atoms_move_out_from_slab_middle_A": {"Li": -0.33, "O": -0.23, "Ge": -0.86}}, "ground_state": {"method": "r²SCAN", "program": "dft", "energy_above_hull_meV_per_atom": 8, "magnetic_order": "none"}, "notes_on_the_results": {"notes": ["Relaxing forms new Ge–O bonds of 1.74 Å in place of severed ones.", "It moves Li atoms by up to 2.2 Å, so the values are of a face that has rearranged, and may no longer end as it was cut."]}, "run_times": {"this_property": ["The learned potential PET-OMat, first guess at the structure, which DFT may not use (16 atoms): 8 s on 4 vCPUs (Intel Xeon).", "The learned potential PET-OMat, screening and relaxations of candidate slabs, 3 runs (at most 128 atoms): from 2.1 min (1 face) to 17 min (15 faces) on 16 vCPUs (Intel Xeon), summing to 23 min.", "r²SCAN relaxation in a fixed cell, 3 runs (cell with vacuum): from 31 s (32 atoms, 9 k-points, 6 steps) to 3.7 min (64 atoms, 6 k-points, 7 steps) on 4 vCPUs (Intel Xeon), summing to 5.4 min.", "r²SCAN relaxation in a fixed cell, 3 runs (cell with vacuum): from 41 s (80 atoms, 6 k-points, 8 steps) to 90 s (96 atoms, 6 k-points, 9 steps) on 16 vCPUs (Intel Xeon), summing to 3.4 min.", "r²SCAN single point, 7 runs: from 8 s (16 atoms, 60 k-points) to 45 s (64 atoms, 9 k-points, cell with vacuum) on 4 vCPUs, summing to 2.3 min.", "r²SCAN single point, 5 runs (cell with vacuum): from 12 s (48 atoms, 6 k-points) to 1.9 min (96 atoms, 9 k-points) on 16 vCPUs, summing to 3.5 min.", "r²SCAN single point with band energies, 3 runs (cell with vacuum): from 35 s (48 atoms, 12 k-points, bands at 29 k-points) to 3.2 min (96 atoms, 9 k-points, bands at 16 k-points) on 16 vCPUs (Intel Xeon), summing to 4.9 min.", "r²SCAN single point with band energies, 2 runs (16 atoms, bands at 1 k-point): 4 s (32 k-points) and 4 s (36 k-points) on 4 vCPUs (AMD EPYC).", "HSE06 single point with band energies (16 atoms, 32 k-points, bands at 2 k-points): 13 s on 16 vCPUs (AMD EPYC).", "HSE06 single point, 3 runs (cell with vacuum): from 56 s (48 atoms, 6 k-points) to 1.8 min (32 atoms, 6 k-points) on 16 vCPUs, summing to 4.2 min.", "Together these used 11 vCPU-hours.", "These runs were for 3 cuts of its faces together."]}}